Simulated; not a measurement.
{"title": "A matched pair for the selective deposition of Mo: MoF₆, with aniline as the inhibitor, on Mo(110) and on Al₂O₃", "precursor": "MoF₆ [molybdenum hexafluoride]", "inhibitor": "aniline", "co-reactant": "H₂ [hydrogen]", "series": ["Selective deposition: each precursor, after aniline, on two surfaces. The first is bare Mo(110), and the second is amorphous Al₂O₃ with 7.2 OH per nm²", "Selective deposition: MoF₆ [molybdenum hexafluoride], after each inhibitor, on two surfaces. The first is bare Mo(110), and the second is amorphous Al₂O₃ with 7.2 OH per nm²"], "method": "Plane-wave PAW DFT, on periodic slabs. Learned potentials quenched any glass and proposed the poses and paths, and r²SCAN+rVV10 refined the lowest, so it gives the structures, bond lengths and charges. The other functionals' energies are single points on those structures, with hybrids only where the slab has a gap. A lower pose or path may exist, and only a few sorts of first reaction were searched. On a layer those were up to three sorts at what is left of the surface, and one attack on the inhibitor.", "known_errors": "Such calculations failed our test of whether they predict a measured selectivity. A kinetic rule, which we fixed beforehand, turned their energies into a call of growth on one surface, on the other, or with no selectivity. It was right for 22 of 50 published cases (44%), where always saying “no selectivity” is right for 25. Of the 25 selective cases it got 6 and had 3 backwards, and it called 9 of the other 25 selective. Where all the functionals agreed it was right for 19 of 38. On 24 further cases it got 11, as does that same guess. This tests the slabs, the energies and that rule together, and says nothing of any one energy's accuracy. The simpler comparisons of rates that are given here weren't tested themselves, and neither they nor the methods' agreement should be read as a forecast of whether or where a film grows. Each surface is one small, ideal patch, which is taken to stay as it is. A rate is that of the most reactive site that was found, however scarce, so a face with few such sites can seem as reactive as one with many. Steps, grain boundaries, dirt, later reactions, the precursor's decomposition in the gas and the growth of nuclei are left out, so a ratio of first steps' rates isn't a film's selectivity. This method's transition states missed our check against measurements: r²SCAN+rVV10 put 18 of 19, mostly of small molecules on silicon and metals, lower against the gas than experiments do, and was off by 0.38 eV on average (76% of their mean size, or 3.7 decades in a rate at 250 °C), and rev-vdW-DF2 by 0.30 eV (59%). A second check judged r²SCAN+rVV10's mean errors by pass marks that we fixed beforehand. Its measurements are mostly of small molecules, and its desorptions mostly of weakly bound ones, near 200 K. The 55 free-energy barriers to desorption from metals were 22% off, mostly too high, which passes, but is no better than guessing one value for all (rev-vdW-DF2 was 30% off, mostly too low, and misses). Without Au and Ag r²SCAN+rVV10's error is 32%, which would miss. The 31 on bare oxides and graphite were 18% off, which passes (rev-vdW-DF2 was 29% off, and misses). The 20 prefactors of desorption were 1.5 decades off, mostly too high, which only just passes, but is no better than guessing one value for all. The 16 free-energy barriers to a first reaction on metals were 26% off, mostly too low, which misses (rev-vdW-DF2 was 26% off, mostly too low, and misses). The 14 free-energy barriers to a layer's decomposition on metals were 51% off, mostly too high, which misses, and is no better than guessing one value for all (rev-vdW-DF2 was 50% off, and misses). The worst was four times too high, in a perfect layer that left its fragments no free site, and 3 more layers gave no value. The 10 chances that a precursor reacts at a collision were 4.2 decades off, too high in 8, which misses, and is no better than guessing one value for all (rev-vdW-DF2 was 4.0 decades off, too high in 8, and misses). About half of those references are our estimates from the dose that saturates a face, whereas the calculation is for its best site. The 12 chances that H₂ or CH₄ reacts at a collision with a metal were 1.6 decades off, too high in 12, which passes (rev-vdW-DF2 was 1.0 decades off, too high in 10, and passes). The 43 full layers' densities were 27% off, which misses. On metals the outcome was right for 42 of 43 molecules that react on heating, and 18 of 27 that leave whole, which misses. Another 5 of its slowest cases hadn't ended. No rate was checked for a precursor of Mo, Ru or Hf, on a native oxide, or for any precursor on a layer. The Al₂O₃ slab isn't in its lowest form. The values here count from the slab as it was prepared, unless they say otherwise.", "definitions": "Energies are electronic ones, in eV, with no zero-point term. A binding energy, a top and a reaction energy count from the surface and the molecule apart, and are negative where they lie lower. A reaction's top is its highest saddle, or what stands in for one, and its products may lie higher still. Its barrier is that top above the whole molecule's bound state, as it's given. No barrier was searched between that state and the gas or a path's start, so the desorption barrier is taken as the binding's size. A reaction's values are those of the site where its path was followed, and its product may lie lower at another. A table of the fastest reaction's rates takes each method's own fastest at each temperature. But on a layer each reaction's way in from the gas was followed too, and gives the top where it's the harder step. A layer's loss counts from the intact layer, with any co-reactant apart. It's that of one of the better-held molecules, so a weaker one may go sooner, and the last ones later. A method that has no value for it is given r²SCAN+rVV10's in the fates. Those and the uptakes are a freshly dosed layer's, before any co-reactant. A star marks what is bound to the surface, and ·H a molecule or ligand that has taken up a hydrogen.", "rates": {"about": "Rates are by transition-state theory, from each named method's energies on r²SCAN+rVV10's structures, with a value for each temperature. The spread is the range of the methods' logarithms. rev-vdW-DF2 and optB88-vdW are close kin, so their agreement shows little. Gases are ideal, with their translation, rigid rotation, symmetry number and spin. Calculated vibrations are r²SCAN+rVV10's harmonic ones, of the whole molecule and of the surface's light atoms that it engages. A small imaginary one counts as real, and any under 50 cm⁻¹ is raised to that. Vibrations from the clean face are r²SCAN+rVV10's harmonic ones for the same sort of state without the inhibitor, so they leave out any entropy that crowding takes. Estimated vibrations come from a rule of ours, which turns a gas's rigid motions into soft vibrations and is fitted to calculated ones, so their prefactors are only typical ones. On 919 calculated states, most of them outside that fit, it misses the free energy's thermal part by 12% on average (about 13-fold in a rate at 280 °C), and by far more with bulky ligands, so it's shifted to match a like calculated state where there is one. Every site is taken to cover 0.2 nm², to match the calculated one, to ignore its neighbours and to trap each molecule that strikes it while it's empty. Desorption follows from that by detailed balance. “At once” marks a constant over kT/h, about 10¹³ s⁻¹, where this theory fails and no spread is given. A reaction's rate is how fast an unreacted site is converted for good, if that were its only reaction. A product can fall back until its by-product leaves, or until a further step uses it up, which is assumed to take a second. Only the time that a site spends unreacted is counted, so a rate can exceed that step's. A reaction with no barrier, whose product lies below the bound molecule, is taken straight from the gas, with no wait as that molecule, so its rate is an upper limit. A layer's group that leaves as a molecule counts as lost only once it's in the gas. An H atom that splits off an arriving molecule on a metal is assumed not to return. The rate includes the wait for a molecule, so it can't exceed the collisions, and methods that all reach that limit may still differ on the barrier. Tunnelling, other conformers and a weakly bound molecule's free gliding are left out, so the spread isn't the whole error. These are single steps on an ideal face, and not rates of growth.", "celsius": [250, 400, 550], "pressures_Pa": {"inhibitor": 100, "co-reactant": 100}}, "surfaces": {"Mo(110)": {"is": "bare Mo(110)", "work_function_eV": {"r²SCAN+rVV10": 4.74}}, "Al₂O₃": {"is": "amorphous Al₂O₃ with 7.2 OH per nm²", "note": "This is one patch of 1.1 nm² of one glass, whose sites differ from each other and from other patches'.", "slab's_band_edges_from_the_vacuum_eV": {"r²SCAN+rVV10": {"highest_filled": -6.72, "lowest_empty": -2.14}, "HSE06-D3(BJ)": {"highest_filled": -7.6, "lowest_empty": -1.92}}}}, "precursor_on_the_clean_surfaces": {"Mo(110)": {"whole_molecule": {"held_by": "4 bonds between its F and the face's Mo and 2 bonds between its Mo and the face's Mo", "shortest_distances_Å": {"its F to the face's Mo": 2.07, "its Mo to the face's Mo": 3.21}, "its_most_stretched_bond": "Mo–F, by 13%", "bader_charge_of_the_bound_molecule_e": -1.64, "binding_energy_eV": {"r²SCAN+rVV10": -3.39, "rev-vdW-DF2": -2.59, "optB88-vdW": -2.79, "spread": "0.80 eV (24%)"}, "vibrations": "calculated", "desorption": {"log10_prefactor_per_second_at_400_C": 15.7, "log10_rate_constant_per_second": {"r²SCAN+rVV10": [-15.9, -8.8, -4.3], "rev-vdW-DF2": [-8.1, -2.8, 0.6], "optB88-vdW": [-4.3, -0.7]}}}, "fastest_reaction_by_r²SCAN+rVV10_at_400_C": {"equation": "MoF₆ → MoF₄* + F* + F*", "doubts": ["Some of these results are doubtful; see the notes after them."], "sort": "a reaction in which its Mo–F bond parts", "bader_charge_of_the_gas's_atoms_at_its_end_e": -3.02, "reaction_energy_eV": {"r²SCAN+rVV10": -6.16, "rev-vdW-DF2": -5.26, "optB88-vdW": -5.4, "spread": "0.90 eV (15%)"}, "vibrations": "calculated", "notes_on_the_results": {"doubts": ["No barrier was found on the path to its product, so its rate is an upper limit.", "Its reaction energy is that of a lower form of the product, to which no way was calculated."]}}, "other_reactions": [{"equation": "MoF₆ → MoF₄* + F* + F*, in which further bonds part too", "doubts": ["Some of these results are doubtful; see the notes after them."], "r²SCAN+rVV10": {"reaction_energy_eV": -6.08}, "notes_on_the_results": {"doubts": ["Bonds other than its own changed too, and the energies include that.", "Its reaction energy is that of a lower form of the product, to which no way was calculated."]}}]}}, "inhibitor_on_the_clean_surfaces": {"Mo(110)": {"whole_molecule": {"held_by": "10 bonds between its C and the face's Mo and 1 bond between its N and the face's Mo", "shortest_distances_Å": {"its C to the face's Mo": 2.2, "its N to the face's Mo": 2.3}, "its_most_stretched_bond": "C–C, by 5%", "bader_charge_of_the_bound_molecule_e": -0.97, "binding_energy_eV": {"r²SCAN+rVV10": -3.47, "rev-vdW-DF2": -3.16, "optB88-vdW": -2.94, "spread": "0.53 eV (15%)"}, "vibrations": "calculated", "desorption": {"log10_prefactor_per_second_at_400_C": 18.8, "log10_rate_constant_per_second": {"r²SCAN+rVV10": [-14.3, -6.9, -2.2], "rev-vdW-DF2": [-11.3, -4.6, -0.3], "optB88-vdW": [-9.2, -2.9, 1.0], "spread": [5.1, 4.0, 3.2]}}}, "fastest_reaction_by_r²SCAN+rVV10_at_400_C": {"equation": "aniline → NHPh* + H*, by N–H scission", "doubts": ["Some of these results are doubtful; see the notes after them."], "sort": "scission of its N–H bond", "lengths_at_its_top_Å": {"N–H, parting": 1.4}, "bader_charge_of_the_gas's_atoms_at_its_end_e": -1.69, "reaction_energy_eV": {"r²SCAN+rVV10": -3.72, "rev-vdW-DF2": -3.34, "optB88-vdW": -3.16, "spread": "0.56 eV (15%)"}, "vibrations": "calculated", "log10_prefactor_per_second_at_400_C": 13.5, "notes_on_the_results": {"doubts": ["By r²SCAN+rVV10 at 400 °C its H could return within a second, so its rate holds only if that H is carried off.", "Its reaction energy is that of a lower form of the product, to which no way was calculated."]}}, "other_reactions": [{"equation": "aniline → C₆H₆N* + H*, by C–H scission", "r²SCAN+rVV10": {"reaction_energy_eV": -3.48}}]}, "Al₂O₃": {"cell": "1.11 nm², 111 atoms before the gas, 1×1 k-points and 540 eV", "whole_molecule": {"held_by": "1 bond between its N and the face's Al", "shortest_distances_Å": {"its N to the face's Al": 2.1}, "its_most_stretched_bond": "N–C, by 3%", "bader_charge_of_the_bound_molecule_e": 0.04, "binding_energy_eV": {"r²SCAN+rVV10": -1.44, "rev-vdW-DF2": -1.32, "optB88-vdW": -1.52, "HSE06-D3(BJ)": -1.51, "ωB97M-V": -1.55, "spread": "0.23 eV (16%)"}, "vibrations": "calculated", "desorption": {"log10_prefactor_per_second_at_400_C": 17.8, "log10_rate_constant_per_second": {"r²SCAN+rVV10": [5.4, 8.2], "rev-vdW-DF2": [6.6, 9.1, 10.7], "optB88-vdW": [4.7, 7.6, 9.5], "HSE06-D3(BJ)": [4.8, 7.7, 9.6], "ωB97M-V": [4.5, 7.5, 9.3]}}}, "fastest_reaction_by_r²SCAN+rVV10_at_400_C": {"equation": "OH* + aniline → NHPh* + H₂O", "sort": "condensation of its N–H with the face's O–H group", "lengths_at_its_top_Å": {"N–H, parting": 1.31, "H–O, forming": 1.21, "Al–N, forming": 1.96}, "reaction_energy_with_the_by_product_in_the_gas_eV": {"r²SCAN+rVV10": 0.28, "rev-vdW-DF2": 0.31, "optB88-vdW": 0.21, "HSE06-D3(BJ)": 0.16, "ωB97M-V": 0.24, "spread": "0.15 eV (54%)"}, "the_same_with_the_product_settled_to_a_lower_form_which_the_rates_do_not_use_eV": {"r²SCAN+rVV10": 0.14, "rev-vdW-DF2": 0.18, "optB88-vdW": 0.05, "HSE06-D3(BJ)": -0.06, "ωB97M-V": 0.05, "spread": "0.24 eV (171%)"}, "desorption_barrier_of_the_by_product_eV": {"r²SCAN+rVV10": 0.61, "rev-vdW-DF2": 0.57, "optB88-vdW": 0.6, "HSE06-D3(BJ)": 0.6, "ωB97M-V": 0.57, "spread": "0.04 eV (7%)"}, "vibrations": "calculated", "log10_prefactor_per_second_at_400_C": 12.6}, "other_reactions": [{"equation": "aniline → NHPh* + H*, by N–H scission", "r²SCAN+rVV10": {"reaction_energy_eV": -0.71}, "notes_on_the_results": {"doubts": ["At 400 °C its product mostly falls back."]}}]}}, "inhibitor_layers": {"Mo(110)": {"form": "a layer of C₆H₆N from aniline, held by N–Mo and C–Mo bonds (aniline → C₆H₆N* + ½ H₂)", "molecules_in_the_cell": 4, "molecules_per_nm2": 2.6, "height_Å": 2.8, "bonds_to_the_face": {"N–Mo": {"for_each_molecule": 2.2, "mean_Å": 2.29}, "C–Mo": {"for_each_molecule": 9.5, "mean_Å": 2.43}}, "share_of_the_face_hidden_from_above": 0.93, "widest_opening_with_one_missing_Å": 4.7, "energy_of_adding_the_first_eV": {"r²SCAN+rVV10": -3.3, "rev-vdW-DF2": -3.06, "optB88-vdW": -2.84, "spread": "0.46 eV (14%)"}, "loss_by_H₂": {"equation": "C₆H₆N* + H₂ → aniline + H*", "doubts": ["Some of these results are doubtful; see the notes after them."], "note": "In r²SCAN+rVV10 its top is crossed far faster than this, and the rate is set by the escape of what leaves.", "reaction_energy_with_the_by_product_adsorbed_eV": {"r²SCAN+rVV10": -0.27, "rev-vdW-DF2": -0.11, "optB88-vdW": -0.04, "spread": "0.23 eV (85%)"}, "reaction_energy_with_the_by_product_in_the_gas_eV": {"r²SCAN+rVV10": 2.42, "rev-vdW-DF2": 2.2, "optB88-vdW": 2.02, "spread": "0.40 eV (17%)"}, "the_same_with_the_product_settled_to_a_lower_form_which_the_rates_do_not_use_eV": {"r²SCAN+rVV10": 2.03, "rev-vdW-DF2": 1.83, "optB88-vdW": 1.66, "spread": "0.37 eV (18%)"}, "vibrations": "calculated", "notes_on_the_results": {"doubts": ["A stretch of its way has no located saddle, and a higher one may lie there.", "One of its bonds parts where no saddle was located, so its saddle is that of another stage.", "The layer is crowded, in that its weakest molecule gains 0.5 eV less than a lone one in r²SCAN+rVV10. Any one molecule's loss can relieve that, so a fast loss may only thin the layer."]}}}, "Al₂O₃": {"form": "a layer of C₆H₆N from aniline, held by N–Al bonds, in place of some of the face's OH (aniline + OH* → C₆H₆N* + H₂O)", "molecules_in_the_cell": 5, "molecules_per_nm2": 4.5, "height_Å": 4.5, "bonds_to_the_face": {"N–Al": {"for_each_molecule": 1.4, "mean_Å": 1.93}}, "hydrogen_bonds": {"the face's O–H to its N": {"for_each_molecule": 0.4, "mean_Å": 2.1}}, "share_of_the_face_hidden_from_above": 0.94, "widest_opening_from_above_Å": 1.5, "widest_opening_with_one_missing_Å": 2.7, "face's_protons_left_in_the_cell": {"O–H": 3}, "energy_of_adding_the_first_eV": {"r²SCAN+rVV10": 0.14, "rev-vdW-DF2": 0.19, "optB88-vdW": 0.05, "HSE06-D3(BJ)": -0.06, "ωB97M-V": 0.06, "spread": "0.25 eV (179%)"}, "loss_by_heat": {"equation": "C₆H₆N* + H* → aniline", "doubts": ["Some of these results are doubtful; see the notes after them."], "note": "In r²SCAN+rVV10 its top is crossed far faster than this, and the rate is set by the escape of what leaves.", "reaction_energy_with_the_by_product_adsorbed_eV": {"r²SCAN+rVV10": -0.53, "rev-vdW-DF2": -0.49, "optB88-vdW": -0.52, "HSE06-D3(BJ)": -0.57, "ωB97M-V": -0.64, "spread": "0.15 eV (28%)"}, "reaction_energy_with_the_by_product_in_the_gas_eV": {"r²SCAN+rVV10": 1.11, "rev-vdW-DF2": 1.03, "optB88-vdW": 1.32, "HSE06-D3(BJ)": 1.11, "ωB97M-V": 1.23, "spread": "0.29 eV (26%)"}, "vibrations": "calculated", "log10_rate_per_molecule_per_second": {"r²SCAN+rVV10": [4.2, 7.5, 9.5], "rev-vdW-DF2": [5.4, 10.2], "optB88-vdW": [2.4, 6.0, 8.3], "HSE06-D3(BJ)": [3.9, 7.2, 9.2], "ωB97M-V": [2.1, 5.8, 8.1]}, "notes_on_the_results": {"doubts": ["The layer is crowded, in that its weakest molecule gains 0.3 eV less than a lone one in r²SCAN+rVV10. Any one molecule's loss can relieve that, so a fast loss may only thin the layer."]}}, "loss_by_H₂": {"equation": "C₆H₆N* + H₂ → aniline + H*", "doubts": ["Some of these results are doubtful; see the notes after them."], "reaction_energy_with_the_by_product_in_the_gas_eV": {"r²SCAN+rVV10": 1.55, "rev-vdW-DF2": 1.4, "optB88-vdW": 1.68, "HSE06-D3(BJ)": 1.52, "ωB97M-V": 1.68, "spread": "0.28 eV (18%)"}, "vibrations": "calculated", "notes_on_the_results": {"doubts": ["The layer is crowded, in that its weakest molecule gains 0.3 eV less than a lone one in r²SCAN+rVV10. Any one molecule's loss can relieve that, so a fast loss may only thin the layer."]}}, "notes_on_the_results": {"doubts": ["At 200 °C, with the inhibitor at 100 Pa and what it gives off at 0.1 Pa, this layer's free energy is about 1.2 eV a cell above that of the clean face, by r²SCAN+rVV10 and a lone molecule's thermal terms. So it would fill only with more of the inhibitor, or less of that gas."]}}}, "precursor_on_a_full_layer": {"Mo(110)": {"cell": "1.54 nm², with 140 atoms in the slab and its layer, 2×2 k-points and a cutoff of 570 eV", "doubts": ["Some of these results are doubtful; see the notes after them."], "whole_molecule": {"held_by": "the charge that it has traded with the surface, with hydrogen bonding of its F to an inhibitor's H", "shortest_distances_Å": {"its F to an inhibitor's H": 1.75}, "height_of_its_Mo_above_the_undisturbed_layer's_highest_heavy_atom_Å": 3.1, "bader_charge_of_the_bound_molecule_e": -0.95, "binding_energy_eV": {"r²SCAN+rVV10": -2.11, "rev-vdW-DF2": -1.71, "optB88-vdW": -1.95, "spread": "0.40 eV (19%)"}, "vibrations": "estimated", "desorption": {"log10_prefactor_per_second_at_400_C": 15.3, "log10_rate_constant_per_second": {"r²SCAN+rVV10": [0.6, 3.3], "rev-vdW-DF2": [0.2, 3.6], "optB88-vdW": [-2.1, 1.8, 4.3]}}}, "fastest_reaction_by_r²SCAN+rVV10_at_400_C": {"equation": "MoF₆ → MoF₄* + F* + F*", "doubts": ["Some of these results are doubtful; see the notes after them."], "sort": "a reaction in which its Mo–F bond parts", "lengths_at_its_top_Å": {"Mo–F, parting": 2.77}, "vibrations": "from the clean face and estimated", "log10_prefactor_per_second_at_400_C": 12.3, "notes_on_the_results": {"doubts": ["By r²SCAN+rVV10 at 400 °C its product mostly falls back, so its rate rests on the assumed further step, and would be higher if that is quicker.", "The search moved inhibitors by up to 3.7 Å across the face, and the energies include that. No barrier to those moves was calculated, so the layer may block more than this shows."]}}, "note_on_the_rates": "They take the molecule to wait as the bound ion, whose coverage isn't known. An empty site's rate, which is an upper limit, has a log10 of 4.1 at 400 °C in r²SCAN+rVV10.", "other_reactions": [{"equation": "MoF₆ → MoF₅* + F*", "doubts": ["Some of these results are doubtful; see the notes after them."], "notes_on_the_results": {"doubts": ["At 400 °C its product mostly falls back.", "The search moved inhibitors by up to 1.9 Å across the face, and the energies include that. No barrier to those moves was calculated, so the layer may block more than this shows."]}}, {"equation": "[C₆H₆N]* + MoF₆ → F* + [C₆H₆N]MoF₅*, where the inhibitor's group is in square brackets", "notes_on_the_results": {"doubts": ["At 400 °C its product mostly falls back."]}}], "notes_on_the_results": {"doubts": ["The bound precursor is partly or wholly an ion, with no bond to the face or the layer. Such ions repel, so this binding holds only for about one to a cell, and doesn't show that they would fill the sites. No hybrid checked that transfer of charge, which semilocal functionals tend to overstate."]}}}, "precursor_on_a_layer_with_one_molecule_missing": {"Mo(110)": {"cell": "1.54 nm², with 127 atoms in the slab and its layer, 2×2 k-points and a cutoff of 570 eV", "not_searched": ["No further reaction was searched, since in the learned potential the precursor reacts freely with the face itself."], "whole_molecule": "No adsorbed state in which it stays whole is given.", "other_reactions": [{"equation": "MoF₆ → its products* (Mo–F parted)", "doubts": ["Some of these results are doubtful; see the notes after them."], "r²SCAN+rVV10": {"reaction_energy_eV": -5.86}, "notes_on_the_results": {"doubts": ["No barrier was found.", "That nothing hinders its way from the gas is the learned potential's finding alone."]}}], "notes_on_the_results": {"doubts": ["No sound bound state of the whole precursor was found, but a pose reacted as DFT relaxed it."]}}, "Al₂O₃": {"note": "These take the layer as given, though r²SCAN+rVV10 doesn't show it to stay at 250 or 400 or 550 °C.", "cell": "1.11 nm², with 155 atoms in the slab and its layer, 1×1 k-points and a cutoff of 570 eV", "doubts": ["Some of these results are doubtful; see the notes after them."], "whole_molecule": {"held_by": "bonding of its F to the face's Al and hydrogen bonding of its F to the face's H", "shortest_distances_Å": {"its F to the face's H": 1.72, "its F to the face's Al": 1.83}, "height_of_its_Mo_above_the_undisturbed_layer's_highest_heavy_atom_Å": -1.5, "bader_charge_of_the_bound_molecule_e": -1.03, "binding_energy_eV": {"r²SCAN+rVV10": -1.32, "rev-vdW-DF2": -0.83, "optB88-vdW": -1.2, "HSE06-D3(BJ)": -1.38, "spread": "0.55 eV (42%)"}, "vibrations": "estimated", "desorption": {"log10_prefactor_per_second_at_400_C": 17.4, "log10_rate_constant_per_second": {"r²SCAN+rVV10": [5.3, 8.0, 9.7], "rev-vdW-DF2": [10.1, 11.7, 12.7], "optB88-vdW": [6.5, 8.9, 10.4], "HSE06-D3(BJ)": [4.7, 7.6, 9.3], "spread": [5.4, 4.1, 3.4]}}}, "fastest_reaction_by_r²SCAN+rVV10_at_400_C": {"equation": "O–H* + MoF₆ → O–MoF₅* + HF", "sort": "exchange of its F with the face's O–H", "lengths_at_its_top_Å": {"O–H, parting": 1.35, "H–F, forming": 1.04, "Mo–O, forming": 2.05}, "reaction_energy_with_the_by_product_in_the_gas_eV": {"r²SCAN+rVV10": -0.54, "rev-vdW-DF2": -0.13, "HSE06-D3(BJ)": -0.61}, "desorption_barrier_of_the_by_product_eV": {"r²SCAN+rVV10": 0.38, "rev-vdW-DF2": 0.26, "optB88-vdW": 0.32, "HSE06-D3(BJ)": 0.19, "spread": "0.19 eV (50%)"}, "vibrations": "calculated and from the clean face and estimated", "log10_prefactor_per_second_at_400_C": 13.2}, "notes_on_the_results": {"doubts": ["D3's coefficients for Mo switch near these structures, by a step of about 0.13 eV for each such atom, so HSE06-D3(BJ)'s values are less sure."]}}}, "comparison": {"about": "These are calculated steps on ideal slabs, and no forecast of whether or where a film grows, even where the methods agree. A rule that we built on such steps called 22 of 50 published cases of selective deposition rightly (44%), where always saying “no selectivity” gets 25. What follows comes from the same states as the rates above. The precursor's uptake is how often an empty site gains it for at least a second. Where the bound molecule stays that long, every collision is assumed to count, less any that a calculated saddle before that state turns back. Otherwise it's the collisions times the chance of its likeliest reaction that leaves its central atom there. It has a range where a product can fall back or carry that atom off, or where the whole molecule, if it ignored its neighbours, would fill most sites but leaves within a second, as the further step that uses that state up takes a second or no time. Where r²SCAN+rVV10 has a by-product leave within that second, its calculated exit is the further step, and gives no range. By our own criterion the inhibitor stays where a lone molecule takes the layer's form within 100 s at 100 Pa, and then can't return to the gas within a second. A form that loses an H to a metal, or an acidic one to a bare metallic nitride's N or a metal's adsorbed O (whose hop to the metal is assumed), stays instead unless it's over 0.2 eV uphill in free energy, with that H adsorbed or gone as H₂ at 0.1 Pa, and always where we lack the H's energy. The layer is then taken to be complete, unless heat removes one of its molecules, or takes one over the top of a scission on a metal (other than a β hydrogen's), within a second, which may only thin it, and the precursor then has no rate. Nor has it where a form that wouldn't last crosses such a top, or loses one of two fragments other than H, sooner than it returns to the gas. Otherwise, where no form stays the surface is taken to be clean, though a few molecules may still break there, and where only another form does, whose layer wasn't calculated, the precursor has no rate. A layer is full by our own cut-off on what a further molecule gains, and a missing molecule's site is as it was before the inhibitor came. Further bonds, cross-links and reactions of a molecule's leftover ligands are left out, and only a few sorts of loss were searched. A form that has given off a by-product is assumed not to return, though on a hydroxylated oxide it might, by taking a neighbouring OH's proton.", "the_inhibitor's_fate": {"Mo(110)": {"note": "These leave out its decomposition, which has no calculated rate.", "r²SCAN+rVV10": ["stays unless it decomposes", "stays unless it decomposes", "stays unless it decomposes"], "rev-vdW-DF2": ["stays unless it decomposes", "stays unless it decomposes", "stays unless it decomposes"], "optB88-vdW": ["stays unless it decomposes", "stays unless it decomposes", "stays unless it decomposes"]}, "Al₂O₃": {"r²SCAN+rVV10": ["thins or decomposes", "thins or decomposes", "thins or decomposes"], "rev-vdW-DF2": ["reacts too slowly to stay", "thins or decomposes", "thins or decomposes"], "optB88-vdW": ["thins or decomposes", "thins or decomposes", "thins or decomposes"], "HSE06-D3(BJ)": ["thins or decomposes", "thins or decomposes", "thins or decomposes"], "ωB97M-V": ["reacts too slowly to stay", "thins or decomposes", "thins or decomposes"]}}, "log10_of_the_precursor's_uptake_on_Mo(110)_over_that_on_Al₂O₃": {"without the inhibitor": {"r²SCAN+rVV10": [0.0, 0.0, 0.3], "rev-vdW-DF2": [2.0, 2.7], "optB88-vdW": [0.1, 0.7, 1.5]}}, "at_400_C": {"the inhibitor": "By r²SCAN+rVV10, on Mo(110) the inhibitor stays unless it decomposes, and on Al₂O₃ it thins or decomposes. On Mo(110) no rate is given for the layer's loss by heat. On Al₂O₃ heat removes a better-held molecule of the layer in about 10^-7 s (C₆H₆N* + H* → aniline, +1.1 eV). What that leaves can differ from the calculated gap. The film's own surface is like Mo(110), so in this model further doses of the inhibitor would fare on the film as they do there.", "without the inhibitor": "By r²SCAN+rVV10, on Mo(110) the precursor binds by 3.4 eV and stays, and is assumed to be taken up at every collision, which is an upper limit, as any barrier on its way in is left out. On Al₂O₃ the precursor is taken up by reacting (MoF₆ → MoF₅* + F*, with one of the face's O pulled off it and onto the Mo in the product's settled form, so that the unit has no bond to the face), at very roughly 10^4 s⁻¹. On Al₂O₃ the top is approximate, so the rate is rough. On Al₂O₃ part of that reaction's way has no calculated top, so the rate may be too high. Its calculated uptake is within tenfold on the two by r²SCAN+rVV10 and optB88-vdW, but at least tenfold faster on Mo(110) by rev-vdW-DF2. It's over 1 s⁻¹ on both by all 3 methods."}}, "run_times": {"about": "Measured hours of all the calculations that this pair draws on, most of which other records share. A card is a GPU.", "programs": ["dft", "dft", "PET-MAD-S 1.6.0", "dft-python", "simple-dftd3 1.7"], "r²SCAN+rVV10": {"core_hours": 2197.1, "card_hours": 0.94}, "rev-vdW-DF2": {"core_hours": 184.2}, "optB88-vdW": {"core_hours": 214.57}, "HSE06-D3(BJ)": {"core_hours": 32.17, "card_hours": 0.25}, "ωB97M-V": {"core_hours": 19.08, "card_hours": 0.22}, "searches, and other runs": {"core_hours": 654.01, "card_hours": 0.36}}}